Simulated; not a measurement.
{"formula": "Au4In2Sn", "space_group": "R-3m", "property": "relaxed structure and formation energy", "method": {"name": "r²SCAN", "program": "dft", "known_error": "On alloys and other crystals with few anions or none in our tests, it missed measured formation enthalpies by 0.05 eV per atom and volumes by 1.5% on average. Its competing phases and elements may have used any of our builds. Put on one zero, their energies agreed within 0.13 meV per atom in nine of ten, but about one magnetic run in fifty ended in another state."}, "notes": ["A learned potential took the relaxation's first steps, and DFT finished it. No distortion of lower symmetry was looked for, except any that an order of spins or orbitals brings, so the crystal may be unstable against one.", "The values with spin–orbit coupling rest on a further run, with no atom moved. All the others leave it out.", "The hull is built from a list of measured and predicted phases of these elements, in the same method. Most of those were relaxed by a learned potential and then loosely by DFT, which in a few left the potential's cell as it was.", "In our tests the cohesive energies of 22 transition metals missed by 0.4 eV per atom on average, and a compound carries its elements' errors in proportion.", "The states at the Fermi level are averaged over about 0.1 eV.", "A label such as Au1 counts that element's sites, in the structure's order.", "The formation energy is relative to fcc Au, tetragonal In and grey Sn.", "Our list of phases has no other structure of this formula, so none was compared.", "r²SCAN puts grey tin, the reference for Sn, about 0.1 eV per atom too far below white tin, the metal (against the real difference in Mehl et al., arXiv:2010.07168). So a metal's formation energy can be about 0.1 eV too high for each Sn atom, as our fit to measured intermetallics also finds, with a wide scatter. That changes its energy above the hull only where elemental Sn is a competing phase."], "caution": "Some of these results are doubtful; see the notes after them.", "structure": {"cell": {"a": 3.738, "c": 38.387}, "sites": [["Au", "6c", 0, 0, 0.1431], ["Au", "6c", 0, 0, 0.3815], ["In", "6c", 0, 0, 0.2364], ["Sn", "3a", 0, 0, 0]], "relaxed_in": "r²SCAN", "before_relaxation": {"source": "a calculated one from the Alexandria database", "space_group": "R-3m", "cell": {"a": 4.099, "c": 33.772}, "sites": [["Au", "6c", 0, 0, 0.1428], ["Au", "6c", 0, 0, 0.3815], ["In", "6c", 0, 0, 0.2366], ["Sn", "3a", 0, 0, 0]]}}, "values": {"formation_energy_eV_per_atom": -0.127, "energy_above_hull_meV_per_atom": 75, "cohesive_energy_eV_per_atom": 3.23, "band_gap_eV": 0.0, "states_at_fermi_level_per_eV_per_atom": 0.31, "unenhanced_sommerfeld_coefficient_mJ_per_K2_per_mol_of_atoms": 0.74, "density_g_per_cm3": 12.19, "volume_Å3_per_atom": 22.12, "magnetic_order": "none", "formation_energy_with_spin_orbit_eV_per_atom": -0.12, "band_gap_with_spin_orbit_eV": 0.0, "states_at_fermi_level_with_spin_orbit_per_eV_per_atom": 0.31, "dimensions_of_bonding": 3, "is_polar": false, "nearest_neighbours_Å": {"Au–In": 2.79, "Au–Sn": 2.84}, "neighbours": {"Au1": "3 In at 2.79 Å and 3 Au at 2.81 Å", "Au2": "3 Sn at 2.84 Å and 3 In at 2.86 Å", "In": "6 Au (3 at 2.79 and 3 at 2.86 Å) [octahedron, angles 82 to 97°]", "Sn": "6 Au at 2.84 Å [octahedron, angles 82 to 98°]"}, "shortest_distances_of_other_pairs_Å": {"In–In": 3.74, "Sn–Sn": 3.74}, "lowest_mixture_of_other_formulas": [{"formula": "Au2InSn", "space_group": "P2_1/m", "share_of_atoms": 0.571, "formation_energy_eV_per_atom": -0.214, "structure_is_from": "Alexandria"}, {"formula": "Au10In3", "space_group": "P6_3/m", "share_of_atoms": 0.265, "formation_energy_eV_per_atom": -0.131, "structure_is_from": "the Materials Project"}, {"formula": "AuIn", "space_group": "Cmcm", "share_of_atoms": 0.163, "formation_energy_eV_per_atom": -0.28, "structure_is_from": "our own calculations"}], "energy_above_that_mixture_meV_per_atom": 75}, "notes_on_the_results": {"notes": ["The crystal's relaxation moved far from the starting structure.", "No lower state came from starting with parallel spins."]}, "run_times": {"relaxation_and_ground_state": ["The learned potential PET-MAD, first guess at the structure, which DFT may not use (7 atoms): 8 s on 4 vCPUs (AMD EPYC).", "r²SCAN single point, 5 runs (7 atoms): from 7 s (256 k-points, light settings) to 15 s (675 k-points) on 4 vCPUs (AMD EPYC), summing to 54 s.", "r²SCAN relaxation, 2 runs (7 atoms): 19 s (338 k-points, 15 steps) and 19 s (675 k-points, 9 steps) on 16 vCPUs (AMD EPYC).", "r²SCAN relaxation (7 atoms, 256 k-points, 5 steps): 18 s on 4 vCPUs (AMD EPYC).", "r²SCAN single point with band energies (7 atoms, 289 k-points, bands at 160 k-points): 26 s on 4 vCPUs (AMD EPYC).", "r²SCAN single point with density of states (7 atoms, 128 k-points, 1,024-point k-mesh for the density of states): 15 s on 4 vCPUs (AMD EPYC).", "r²SCAN+SOC single point with density of states (7 atoms, 128 k-points, 1,024-point k-mesh for the density of states): 16 s on 16 vCPUs (AMD EPYC).", "Together these used 22 vCPU-minutes."]}}